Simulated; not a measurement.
{"formula": "Ba2SrPbSe4", "space_group": "P2/m", "property": "relaxed structure and formation energy", "method": {"name": "r²SCAN+rVV10", "program": "dft"}, "notes": ["A learned potential took the relaxation's first steps, and DFT finished it. No distortion of lower symmetry was looked for, except any that an order of spins or orbitals brings, so the crystal may be unstable against one.", "The values with spin–orbit coupling rest on a further run, with no atom moved. All the others leave it out. In our tests on four compounds of Pb, formation energies lay 0.12 eV per atom below measured enthalpies on average without the coupling, and 0.03 below with it.", "The hull is built from a list of measured and predicted phases of these elements, in the same method. Most of those were relaxed by a learned potential and then loosely by DFT, which in a few left the potential's cell as it was.", "Without spin–orbit coupling, which lowers free atoms of Tl, Pb, Bi and Po, the cohesive energy is too high.", "A label such as Ba1 counts that element's sites, in the structure's order.", "The formation energy is relative to bcc Ba, fcc Sr (ferromagnetic in r²SCAN+rVV10, unlike the real metal; the moments lower that metal by about 8 meV per Sr atom), fcc Pb and trigonal Se.", "Our list of phases has no other structure of this formula, so none was compared.", "The gap in r²SCAN+rVV10 is typically 20 to 30% too narrow, by our tests.", "With spin–orbit coupling a gap in r²SCAN+rVV10 is usually too narrow, so it needn't be nearer the real one than the gap without."], "structure": {"cell": {"a": 7.825, "b": 4.528, "c": 7.853, "beta": 109.47}, "sites": [["Ba", "1a", 0, 0, 0], ["Ba", "1f", 0, 0.5, 0.5], ["Sr", "1e", 0.5, 0.5, 0], ["Pb", "1g", 0.5, 0, 0.5], ["Se", "2m", 0.264, 0, 0.7549], ["Se", "2n", 0.2637, 0.5, 0.2542]], "relaxed_in": "r²SCAN+rVV10", "before_relaxation": {"source": "a calculated one from the Alexandria database", "space_group": "P2/m", "cell": {"a": 7.91, "b": 4.578, "c": 7.941, "beta": 109.49}, "sites": [["Ba", "1a", 0, 0, 0], ["Ba", "1f", 0, 0.5, 0.5], ["Sr", "1e", 0.5, 0.5, 0], ["Pb", "1g", 0.5, 0, 0.5], ["Se", "2m", 0.2642, 0, 0.7551], ["Se", "2n", 0.2636, 0.5, 0.2538]]}}, "values": {"formation_energy_eV_per_atom": -1.947, "energy_above_hull_meV_per_atom": 18, "cohesive_energy_eV_per_atom": 4.48, "band_gap_eV": 2.42, "gap_is_direct": false, "least_direct_gap_eV": 2.62, "density_g_per_cm3": 5.6, "volume_Å3_per_atom": 32.79, "magnetic_order": "none", "formation_energy_with_spin_orbit_eV_per_atom": -1.916, "band_gap_with_spin_orbit_eV": 2.19, "least_direct_gap_with_spin_orbit_eV": 2.22, "dimensions_of_bonding": 3, "is_polar": false, "nearest_neighbours_Å": {"Pb–Se": 3.14, "Sr–Se": 3.14, "Ba–Se": 3.26}, "neighbours": {"Ba1": "6 Se at 3.26 Å [BaSe₆ octahedron]", "Ba2": "6 Se at 3.26 Å [BaSe₆ octahedron]", "Sr": "6 Se at 3.14 Å [SrSe₆ octahedron]", "Pb": "6 Se at 3.14 Å [PbSe₆ octahedron]", "Se1": "2 Sr at 3.14 Å, 1 Pb at 3.14 Å and 3 Ba at 3.26 Å", "Se2": "1 Sr at 3.14 Å, 2 Pb at 3.14 Å and 3 Ba at 3.26 Å"}, "lowest_mixture_of_other_formulas": [{"formula": "BaSe", "space_group": "Fm-3m", "share_of_atoms": 0.5, "formation_energy_eV_per_atom": -2.395, "structure_is_from": "the Materials Project"}, {"formula": "SrPbSe2", "space_group": "P4/mmm", "share_of_atoms": 0.5, "formation_energy_eV_per_atom": -1.533, "structure_is_from": "Alexandria"}], "energy_above_that_mixture_meV_per_atom": 18}, "notes_on_the_results": {"notes": ["Through its 6 Se, Ba1 shares edges with 6 Ba, 4 Sr and 2 Pb, and corners with 6 Pb. Through its 6 Se, Ba2 shares edges with 6 Ba, 2 Sr and 4 Pb, and corners with 6 Sr. Through its 6 Se, Sr shares edges with 6 Ba, 2 Sr and 4 Pb, and corners with 6 Ba. Through its 6 Se, Pb shares edges with 6 Ba, 4 Sr and 2 Pb, and corners with 6 Ba.", "No moments survive from a start with parallel spins.", "The band gap is indirect, from the zone-boundary point k = (0, 0, 0.5) to Γ. The least direct gap lies at the zone-boundary point k = (0.5, 0, 0). Here k is in the reciprocal axes of the conventional cell."], "on_the_method": {"known_error": "On compounds with a large volume per atom in our tests, it missed measured formation enthalpies by 0.06 eV per atom and volumes by 1.7% on average. Its competing phases and elements may have used any of our builds. Put on one zero, their energies agreed within 0.13 meV per atom in nine of ten, but about one magnetic run in fifty ended in another state."}}, "run_times": {"relaxation_and_ground_state": ["The learned potential PET-MAD, first guess at the structure, which DFT may not use (8 atoms): 12 s on 4 vCPUs (Intel Xeon).", "r²SCAN+rVV10 single point, 2 runs (8 atoms, 32 k-points): 9 s and 16 s (spin-polarised) on 4 vCPUs (Intel Xeon).", "r²SCAN+rVV10 relaxation (8 atoms, 32 k-points, 5 steps): 19 s on 4 vCPUs (Intel Xeon).", "r²SCAN+rVV10 relaxation (8 atoms, 128 k-points, 4 steps): 14 s on 16 vCPUs (Intel Xeon).", "r²SCAN+rVV10 single point with band energies (8 atoms, 32 k-points, bands at 94 k-points): 11 s on 16 vCPUs (Intel Xeon).", "r²SCAN+rVV10 single point with band energies (8 atoms, 32 k-points, bands at 43 k-points): 20 s on 4 vCPUs (Intel Xeon).", "r²SCAN+rVV10+SOC single point with band energies, 2 runs (8 atoms, 32 k-points): 15 s (bands at 10 k-points) and 28 s (with a search for the band edges over many further k-points) on 16 vCPUs (Intel Xeon).", "Together these used 23 vCPU-minutes."]}}